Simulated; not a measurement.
{"formula": "YNi2CuGa4", "space_group": "R-3m", "property": "plasma frequency and Fermi velocity", "method": {"name": "r²SCAN", "program": "The DFT code and BoltzTraP2 26.3.1", "known_error": "In our tests on 28 metals, its plasma frequencies missed the measured ones by 13% in the median and were mostly too high, most of all in the magnets Fe and FeSn, at 1.7 and 2.6 times the measured."}, "notes": ["BoltzTraP2 interpolated the bands from 564 irreducible k-points. The sums over the Fermi surface are at 300 K, without spin–orbit coupling. The plasma frequency is Drude's, unscreened. All electrons are taken to have one mean free path λ, which isn't calculated. Correlations that make electrons heavier are left out."], "values": {"plasma_frequency_eV": 5.24, "rms_fermi_velocity_1e5_m_per_s": 6.08, "resistivity_times_mean_free_path_1e-16_ohm_m2": 11.5, "lowest_plasma_frequency_eV": 3.56, "highest_plasma_frequency_eV": 5.9, "resistivity_times_mean_free_path_along_best_axis_1e-16_ohm_m2": 9.45, "resistivity_times_mean_free_path_along_worst_axis_1e-16_ohm_m2": 20.6}, "structure": {"cell": {"a": 4.064, "c": 25.638}, "sites": [["Y", "3a", 0, 0, 0], ["Ni", "6c", 0, 0, 0.2333], ["Cu", "3b", 0, 0, 0.5], ["Ga", "6c", 0, 0, 0.1295], ["Ga", "6c", 0, 0, 0.4031]], "relaxed_in": "r²SCAN", "starting_structure": "a calculated one from the Alexandria database"}, "ground_state": {"method": "r²SCAN", "program": "dft", "energy_above_hull_meV_per_atom": 102, "magnetic_order": "none"}, "notes_on_the_results": {"notes": ["The plasma frequency is 5.90 eV in the ab plane and 3.56 along c, with a root mean square of 5.24. On their own k-mesh, these sums have 0.43 states per eV and atom at the Fermi level.", "The resistivity times λ is 9.45 × 10⁻¹⁶ Ω m² in the ab plane and 20.6 along c, with a harmonic mean of 11.5."]}, "run_times": {"this_property": ["r²SCAN single point with band energies (8 atoms, 432 k-points, bands at 80 k-points): 19 s on 4 vCPUs (Intel Xeon).", "r²SCAN single point with band energies, 4 runs (8 atoms, 432 k-points): from 7 s (bands at 213 k-points) to 24 s (bands at 564 k-points) on 16 vCPUs, summing to 57 s.", "BoltzTraP2, band interpolation and Boltzmann transport, 3 runs (8 atoms, 6 bands): from 11 s (80 irreducible k-points) to 14 s (564 irreducible k-points) on 4 vCPUs (AMD EPYC), summing to 38 s.", "Together these used 19 vCPU-minutes."]}}